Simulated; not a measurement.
{"formula": "Hf2CuAu3", "space_group": "P4mm", "property": "magnetic ground state among collinear orders", "method": {"name": "r²SCAN", "program": "dft", "known_error": "On metals with no moment on V to Ni or in an f shell in our tests, it told rightly whether a magnet has a net moment or is an antiferromagnet in 4 of 7, gave moments to 7 of 18 that have no magnetic order, and made weak magnets' moments several times too large. Its competing phases and elements may have used any of our builds. Put on one zero, their energies agreed within 0.13 meV per atom in nine of ten, but about one magnetic run in fifty ended in another state."}, "notes": ["The moments are spins alone, and a site's is that within a sphere whose radius is about 0.4 of its atom's shortest bond.", "A label such as Hf1 counts that element's sites, in the structure's order."], "caution": "Some of these results are doubtful; see the notes after them.", "structure": {"cell": {"a": 3.491, "c": 8.652}, "sites": [["Hf", "1a", 0, 0, 0], ["Hf", "1b", 0.5, 0.5, 0.4921], ["Cu", "1a", 0, 0, 0.3264], ["Au", "1a", 0, 0, 0.6556], ["Au", "1b", 0.5, 0.5, 0.1769], ["Au", "1b", 0.5, 0.5, 0.8309]], "relaxed_in": "r²SCAN", "starting_structure": "a calculated one from the Open Quantum Materials Database"}, "values": {"magnetic_order": "antiferromagnetic", "kind_of_order_is_decided_in_this_method": true, "net_moment_μB_per_formula_unit": 0.0, "site_moments_μB": {"Hf1": [0.12, -0.12], "Hf2": [0.12, -0.12], "Cu": [0.02, -0.02], "Au1": [0.02, -0.02], "Au2": [0.02, -0.02], "Au3": [0.01, -0.01]}, "list_of_orders": [{"order": "the ground state's order (spins opposed in all of the Hf1–Hf2 pairs at 4.92 Å and none at 5.04 Å)", "energy_meV_per_magnetic_atom": -0.4}, {"order": "parallel spins", "energy_meV_per_magnetic_atom": 0}, {"order": "spins opposed in all of the Hf1–Hf2 pairs at 4.92 Å and all at 5.04 Å", "energy_meV_per_magnetic_atom": 0.3}, {"order": "spins opposed in none of the Hf1–Hf2 pairs at 4.92 Å and all at 5.04 Å", "energy_meV_per_magnetic_atom": 0.3}]}, "ground_state": {"method": "r²SCAN", "program": "dft", "energy_above_hull_meV_per_atom": 42}, "notes_on_the_results": {"notes": ["By their coarse meshes of k-points, the list's energies can be several meV off.", "Spins are parallel out to 3.49 Å, and opposed in all of the Hf1–Hf2 pairs at 4.92 Å and in none of the Hf1–Hf1 pairs at 4.94 Å. Each spin is spread over several atoms or lies between them. The spin density's absolute value adds up to 0.57 μB per formula unit, and the moments within atomic spheres, without their signs, to 0.31. The state that counts as parallel spins has a net moment of 0.40 μB per formula unit. DFT often gives a metal weak moments that the real one lacks, so this one's may not be real.", "This is the lowest state found from 16 collinear starts. The list's distances and energies, per Hf, are from rougher runs with fewer k-points, on the structure relaxed from parallel spins. With the full k-points, and relaxed only where that promised a gain, this state lies 2.4 meV per Hf below parallel spins. Relaxing this order promised next to no gain, so its structure is the one to which the parallel start relaxed. The list leaves out the starts that lost their opposed spins, or that were compared only on other k-points. On the structure relaxed from parallel spins, this order lies 2.4 meV per Hf below them with the full k-points, and 2.0 below them with a finer mesh.", "Its bands and formation energy have no values with spin–orbit coupling, since the run with it ended with other moments than the run without, which may or may not be the coupling's doing.", "In a separate calculation of its elastic constants at 0 K, a strain lowered the structure's energy, so it came out mechanically unstable. These values are for it undistorted. That separate calculation had parallel spins, on the nearly identical structure to which they relax."]}}